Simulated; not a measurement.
{"formula": "CsSbO(OH)4", "space_group": "P-1", "property": "refractive index and optical absorption", "method": {"name": "r²SCAN by independent particles, moved to HSE06's gap, without excitons, local fields, phonons or spin–orbit coupling", "program": "dft", "known_error": "In our tests on 54 crystals with direct gaps over 1.2 eV, it missed the refractive index measured below the gap by 3% on average, while Abbe numbers were about a quarter too high, and absorption near the edge was often only half the measured."}, "notes": ["If p, d or f levels of Sb form a band edge, spin–orbit coupling mixes them, which can brighten a weak or forbidden transition, though not one that parity forbids, and can shrink the spread between polarisations.", "The remaining notes are on the crystal's structure and ground state.", "The gap in r²SCAN is typically 20 to 30% too narrow, by our tests."], "values": {"refractive_index_at_long_wavelengths": 1.63, "electronic_permittivity": 2.65, "refractive_index_at_589_nm": 1.64, "refractive_index_at_589_nm_by_polarisation": {"at 18° from a": 1.63, "nearly perpendicular to the ac plane": 1.64, "at 8° from c": 1.65}, "birefringence_at_long_wavelengths": 0.021, "birefringence_at_589_nm": 0.021, "abbe_number": 58, "onset_of_direct_absorption_at_1_per_μm_eV": 5.79, "onset_above_band_gap_eV": 0.36, "onset_of_direct_absorption_at_10_per_μm_eV": 6.48, "direct_absorption_at_589_nm_per_μm": 0, "efficiency_of_an_ideal_solar_cell_0.5_μm_thick_by_direct_absorption_percent": 0.0}, "structure": {"cell": {"a": 6.514, "b": 6.559, "c": 7.506, "alpha": 90.54, "beta": 109.49, "gamma": 112.58}, "sites": [["Cs", "2i", 0.1684, 0.0159, 0.2868], ["Sb", "2i", 0.4603, 0.6332, 0.1423], ["O", "2i", 0.2212, 0.5579, 0.2667], ["O", "2i", 0.2477, 0.7308, 0.9358], ["O", "2i", 0.3158, 0.3251, 0.9959], ["O", "2i", 0.3321, 0.4541, 0.6331], ["O", "2i", 0.3679, 0.0573, 0.7222], ["H", "2i", 0.0833, 0.6171, 0.8752], ["H", "2i", 0.2792, 0.5216, 0.3956], ["H", "2i", 0.2733, 0.5435, 0.6886], ["H", "2i", 0.3399, 0.9484, 0.8103]], "relaxed_in": "r²SCAN", "starting_structure": "a calculated one from the Materials Project"}, "ground_state": {"method": "r²SCAN", "program": "dft", "energy_above_hull_meV_per_atom": 0, "magnetic_order": "none"}, "notes_on_the_results": {"notes": ["Every transition is moved up by 1.18 eV, which makes the least direct gap 5.48 eV, as in HSE06. The band gap in HSE06 is 5.43 eV, and without phonons nothing is absorbed between the two.", "The transition across r²SCAN's least direct gap, at Γ, is weak: its Kane energy 2|p|²/m is 0.20 eV, as a mean over polarisations. That is summed over the 2 transitions within about 0.03 eV of the lowest. The first transition at that point whose mean Kane energy is 1 eV or more lies 0.64 eV higher.", "Direct absorption that is under 1 per μm, but can still matter in a thick piece, begins at the least direct gap of 5.48 eV.", "Some polarisation reaches 1 per μm at 5.65 eV, and at 6.18 eV all of them do, a spread of 0.52 eV. The first polarisation lies at 41° from a and the last at 34° from c, 72° apart.", "Up to 12 eV, the mean ε₂, smoothed, has peaks of 1.1 at 7.3 eV, 1.1 at 8.5 eV, 2.6 at 10.5 eV and 2.4 at 11.6 eV.", "The onsets share the error of HSE06's gap. In our tests on crystals other than halides to which it gave 4 to 6 eV, HSE06 missed 14 measured band gaps by 0.4 eV on average, nearly always too narrow, and 28 edges of absorption by as much, either way."]}, "run_times": {"this_property": ["HSE06 single point with band energies (22 atoms, 3×3×3 k-mesh, bands at 7 k-points): 20 s on 16 vCPUs (AMD EPYC).", "r²SCAN single point with independent-particle optics, 2 runs (22 atoms, 80 k-points): 13 s (1 k-point for the optics, 37 empty bands) and 3.1 min (62 empty bands) on 16 vCPUs (AMD EPYC).", "Together these used 59 vCPU-minutes."]}}